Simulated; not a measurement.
{"formula": "Na3Ga3Te2O12", "space_group": "Ia-3d", "property": "orbital make-up of the electronic states", "method": {"name": "r²SCAN, with Löwdin's projections of the states", "program": "our DFT code", "known_error": "In our tests on 61 crystals, our DFT code and VASP agreed within 0.05 eV on a centre and 1 point on a share nine times in ten, but another choice of orbitals often changes a share by 10 to 60% of itself, and typically moves a centre by 0.1 eV, or by 0.3 for an early metal's d and 0.7 for a metal's p."}, "notes": ["Our DFT code projects the states on free atoms' orbitals, made orthogonal by Löwdin's method, and our own script averages over energy, so counts and shares are approximate.", "A shell's centre is the mean energy of the middle 80% of its filled states, over all its element's atoms, and its marks are the means around their 10% and 90% points. Its count includes its share of the bonds, so a formally empty shell has one too.", "What a shell has below the lowest energy that is counted, as in the 2s bands of N, O and F, is left out, so its count can be short.", "Energies are from the valence-band top, and states are counted down to −12 eV, or −17 for Ga 4s and Te 5s. A shell may have gaps between its marks, so its centre is a mean and needn't be a level. Weight in a distant band can pull a mark far out, and the centre too.", "The shares of the highest filled and the lowest empty state are means over any states that are degenerate with them. Those within 0.3 eV can differ, since a flatter band nearby can outweigh that state.", "The rest of the states lies in shells that aren't named, such as most elements' outer s, or in no orbital, as between the atoms. At the lowest empty state it is so large that the named shells are a poor description. Most metals' empty p shells aren't projected on, so their neighbours' counts and shares take in part of that weight.", "These states are calculated without spin–orbit coupling, which would split Te 5p.", "The remaining notes are on the crystal's structure and ground state.", "The gap in r²SCAN is typically 20 to 30% too narrow, by our tests."], "structure": {"cell": {"a": 12.372}, "sites": [["Na", "24c", 0.125, 0, 0.25], ["Ga", "24d", 0.375, 0, 0.25], ["Te", "16a", 0, 0, 0], ["O", "96h", 0.0304, 0.0465, 0.6451]], "relaxed_in": "r²SCAN", "starting_structure": "a calculated one from the Materials Project"}, "values": {"filled_shells": {"Ga 4s": {"electrons_per_atom": 0.5, "centre_eV": -5.79, "lower_mark_eV": -8.7, "upper_mark_eV": -3.1}, "Ga 4p": {"electrons_per_atom": 0.8, "centre_eV": -3.51, "lower_mark_eV": -6.5, "upper_mark_eV": -1.5}, "Te 5s": {"electrons_per_atom": 0.7, "centre_eV": -9.29, "lower_mark_eV": -11.4, "upper_mark_eV": -7.5}, "Te 5p": {"electrons_per_atom": 1.2, "centre_eV": -5.21, "lower_mark_eV": -6.6, "upper_mark_eV": -3.2}, "O 2p": {"electrons_per_atom": 5.0, "centre_eV": -2.04, "lower_mark_eV": -5.5, "upper_mark_eV": -0.4}}, "shares_within_0.3_eV_of_the_valence_band_top_percent": {"O 2p": 98, "the rest": 2}, "shares_within_0.3_eV_of_the_conduction_band_bottom_percent": {"O 2p": 27, "Te 5s": 18, "Ga 4s": 18, "Ga 4p": 1, "the rest": 37}, "shares_of_the_highest_filled_state_percent": {"O 2p": 98, "the rest": 1}, "shares_of_the_lowest_empty_state_percent": {"O 2p": 23, "Ga 4s": 19, "Te 5s": 18, "the rest": 40}}, "ground_state": {"method": "r²SCAN", "program": "our DFT code", "energy_above_hull_meV_per_atom": 0, "magnetic_order": "none"}, "run_times": {"this_property": ["Our DFT code, r²SCAN single point with density of states (80 atoms, 3×3×3 k-mesh, 7×7×7 k-mesh for the density of states): 86 s on 16 vCPUs (AMD EPYC)."]}}